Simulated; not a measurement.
{"formula": "BaZn(CO3)2", "space_group": "R-3", "property": "phonon spectrum", "method": {"name": "harmonic phonons by finite displacements in r²SCAN", "program": "Our DFT code for the forces and phonopy 4.13 for the interpolation, with our own scripts for the force constants and sums", "known_error": "In our tests of r²SCAN, 11 of 136 crystals with a measured structure had an imaginary mode, and in 7 crystals whose lowest mode was at 20i to 73i cm⁻¹, VASP's lay within 9 cm⁻¹ of it."}, "notes": ["The force constants are from frozen waves at 4 distinct wavevectors, on a superlattice that is at least 10 Å across.", "The LO–TO splitting is from Born charges and ε∞ found by perturbation theory in our DFT code with r²SCAN.", "The optical frequencies at Γ are without the shift of the longitudinal modes.", "The zone's boundary is listed only where a wave doubles the cell.", "The dispersion's lines are in the reciprocal axes of the conventional cell, and run from Γ up to the wave that doubles the primitive cell. A point with * is interpolated, which is least sure for the lowest branches, and can make a real mode imaginary. At ζ = 0 the longitudinal modes have their shift for that direction.", "A negative frequency is an imaginary one.", "Wavevectors q are in the reciprocal axes of the conventional cell.", "The remaining notes are on the crystal's structure and ground state.", "The gap in r²SCAN is typically 20 to 30% too narrow, by our tests."], "caution": "Some of these results are doubtful; see the notes after them.", "structure": {"cell": {"a": 5.015, "c": 17.078}, "sites": [["Ba", "3a", 0, 0, 0], ["Zn", "3b", 0, 0, 0.5], ["C", "6c", 0, 0, 0.2378], ["O", "18f", 0.0442, 0.4673, 0.9069]], "relaxed_in": "r²SCAN", "starting_structure": "a calculated one, made by putting other elements into a structure from the Materials Project or the Crystallography Open Database and relaxing it with the learned potential PET-OMat"}, "values": {"has_imaginary_modes": true, "most_imaginary_frequency_cm-1": -46, "most_imaginary_at": "Γ", "highest_frequency_cm-1": 1552, "optical_frequencies_at_gamma_cm-1": [-46, 95, 95, 107, 107, 107, 154, 154, 190, 248, 256, 256, 260, 260, 318, 692, 692, 692, 692, 859, 866, 1105, 1109, 1413, 1413, 1413, 1413], "highest_longitudinal_frequency_at_gamma_cm-1": 1552, "frequencies_at_zone_boundary_cm-1": {"q = (1/2, 0, 1/2)": [-38, -26, 71, 87, 111, 122, 128, 145, 159, 176, 182, 205, 230, 247, 257, 300, 307, 323, 683, 692, 697, 702, 861, 864, 1095, 1099, 1401, 1430, 1457, 1527], "q = (0, 1/2, 1)": [-33, 50, 64, 80, 84, 115, 132, 140, 162, 171, 183, 203, 238, 263, 268, 291, 307, 329, 685, 690, 694, 704, 862, 863, 1095, 1099, 1390, 1427, 1443, 1537], "q = (0, 0, 3/2)": [30, 30, 40, 72, 72, 95, 96, 96, 125, 166, 166, 168, 231, 231, 285, 285, 321, 322, 690, 690, 693, 693, 867, 869, 1106, 1109, 1393, 1393, 1434, 1434]}, "dispersion_cm-1": {"(ζ, 0, 0)": {"ζ = 0": [-46, 0, 0, 0, 95, 107, 107, 107, 107, 154, 190, 197, 248, 256, 256, 260, 318, 323, 692, 692, 692, 693, 859, 866, 1105, 1109, 1413, 1413, 1413, 1552], "ζ = 3/4*": [22, 39, 52, 70, 78, 106, 121, 139, 146, 159, 183, 195, 239, 248, 270, 289, 299, 325, 686, 692, 693, 698, 862, 865, 1100, 1102, 1397, 1429, 1437, 1495], "ζ = 3/2": [-33, 50, 64, 80, 84, 115, 132, 140, 162, 171, 183, 203, 238, 263, 268, 291, 307, 329, 685, 690, 694, 704, 862, 863, 1095, 1099, 1390, 1427, 1443, 1537]}, "(ζ, ζ, 0)": {"ζ = 0": [-46, 0, 0, 0, 95, 107, 107, 107, 107, 154, 190, 197, 248, 256, 256, 260, 318, 323, 692, 692, 692, 693, 859, 866, 1105, 1109, 1413, 1413, 1413, 1552], "ζ = 1/3*": [40, 47, 75, 87, 97, 112, 150, 161, 165, 176, 181, 198, 236, 243, 271, 293, 299, 327, 683, 691, 697, 701, 862, 862, 1096, 1096, 1418, 1424, 1451, 1520], "ζ = 1/2": [-33, 50, 64, 80, 84, 115, 132, 140, 162, 171, 183, 203, 238, 263, 268, 291, 307, 329, 685, 690, 694, 704, 862, 863, 1095, 1099, 1390, 1427, 1443, 1537]}, "(0, 0, ζ)": {"ζ = 0": [0, 0, 0, 78, 95, 95, 107, 107, 107, 154, 154, 190, 256, 256, 260, 260, 318, 326, 692, 692, 692, 692, 866, 870, 1106, 1109, 1413, 1413, 1413, 1413], "ζ = 3/4*": [28, 28, 50, 69, 78, 78, 104, 104, 118, 160, 160, 181, 239, 239, 278, 278, 319, 325, 691, 691, 693, 693, 866, 869, 1106, 1109, 1398, 1398, 1428, 1428], "ζ = 3/2": [30, 30, 40, 72, 72, 95, 96, 96, 125, 166, 166, 168, 231, 231, 285, 285, 321, 322, 690, 690, 693, 693, 867, 869, 1106, 1109, 1393, 1393, 1434, 1434]}}, "density_of_states": {"bin_width_cm-1": 100, "percent_of_modes": [15, 23, 14, 6, 0, 0, 11, 2, 7, 0, 4, 2, 0, 1, 9, 3], "percent_imaginary": 1.6}, "mean_frequency_cm-1": null, "zero_point_energy_meV_per_atom": null, "vibrational_entropy_J_per_K_mol_atoms": null, "isochoric_heat_capacity_J_per_K_mol_atoms": null}, "ground_state": {"method": "r²SCAN", "program": "our DFT code", "energy_above_hull_meV_per_atom": 25, "magnetic_order": "none"}, "notes_on_the_results": {"notes": ["There are imaginary modes at 3 of the 4 wavevectors that were calculated. The lowest calculated mode is 46i cm⁻¹ at Γ. It has 70% of its kinetic energy on O and 26% on Ba. O moves furthest. So the crystal would distort at 0 K, unless zero-point motion prevents it. Heat can make such a structure stable, which harmonic phonons can't show.", "The sums over the modes don't count as values, since they need every mode to be real. With every imaginary mode, which is 1.6% of all, taken as a real one of the same size, the sums over the zone give a mean frequency of 517 cm⁻¹, a zero-point energy of 96.2 meV per atom, and at 298 K an entropy of 22.5 and a heat capacity of 16.2 J/(K·mol of atoms). The lowest gap in the spectrum runs from 209 to 229 cm⁻¹."]}, "run_times": {"this_property": ["Our DFT code, r²SCAN single point, 13 runs (10 atoms, 128 k-points): 8 to 20 s each on 4 vCPUs (AMD EPYC), summing to 3.5 min.", "Our DFT code, r²SCAN single point, 38 runs (20 atoms, 64 k-points): 5 to 13 s each on 16 vCPUs (AMD EPYC), summing to 5.8 min.", "Our DFT code, r²SCAN DFPT permittivity and Born charges with their ground state (10 atoms, 81 k-points, further k-points of its own for the field's response): 7 s on 16 vCPUs (AMD EPYC).", "phonopy, phonon spectrum and thermal properties from given force constants (10 atoms): 4 s on 4 vCPUs (AMD EPYC).", "phonopy, phonon density of states from given force constants (10 atoms): 2 s on 4 vCPUs (AMD EPYC).", "phonopy, phonon dispersion from given force constants (10 atoms): 1 s on 4 vCPUs (AMD EPYC).", "Together these used 1.8 vCPU-hours."]}}